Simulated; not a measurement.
{"formula": "Ce2O3", "space_group": "P-3m1", "property": "relaxed structure and ground state", "method": {"name": "optB86b-vdW", "program": "VASP 6.6.1", "in_general": "The crystal is relaxed with density functional theory in VASP, a plane-wave PAW code, using optB86b-vdW, a nonlocal van der Waals functional, with spin. DFT starts from a learned potential's guess (PET-MAD or PET-OMat) where that lies near the starting structure, and from the starting structure too where the guess goes far. A few collinear magnetic orders are tried wherever a moment survives, and the relaxation keeps the starting symmetry unless such an order lowers it. All this is at 0 K, for perfectly ordered crystals, without zero-point energy, spin–orbit coupling or a Hubbard U. VASP gives the energies, forces and stresses, and our own optimiser moves the atoms and the cell, with the stress corrected for the finite cutoff.", "caveats": ["A partly filled f shell can have several states, which VASP didn't search, so this one may not be the lowest. We haven't tested this functional against measurements on such crystals.", "The ground state's runs didn't search the filling of the open d or f shell, so a state of lower energy, perhaps with a gap, may have been missed.", "A structure of 1926 has it in P321. This is the accepted one, in P-3m1."]}, "notes": ["Ce's 4f electrons are in the valence. Functionals often place such levels poorly, and we haven't tested optB86b-vdW on them.", "A partly filled f shell can have several states, which VASP didn't search, so this one may not be the lowest. We haven't tested this functional against measurements on such crystals."], "values": {"volume_Å3_per_atom": 15.14, "density_g_per_cm3": 7.2, "formation_energy_eV_per_atom": -3.453, "band_gap_eV": 0.0, "magnetic_order": "ferromagnetic", "net_spin_moment_μB_per_formula_unit": 2.0, "largest_atomic_spin_moment_μB": 0.81}, "structure": {"cell": {"a": 3.821, "c": 5.986}, "sites": [["Ce", "2d", "1/3", "2/3", 0.2438], ["O", "1a", 0, 0, 0], ["O", "2d", "1/3", "2/3", 0.6435]], "relaxed_in": "optB86b-vdW", "starting_structure": "a calculated one from the Materials Project", "before_relaxation": {"space_group": "P-3m1", "cell": {"a": 3.871, "c": 5.896}, "sites": [["Ce", "2d", "1/3", "2/3", 0.2387], ["O", "1a", 0, 0, 0], ["O", "2d", "1/3", "2/3", 0.6489]]}}, "notes_on_the_results": {"notes": ["Relaxed Ce₂O₃: space group P-3m1, 5 atoms in the primitive cell, 15.14 Å³ per atom, 7.20 g/cm³", "Neighbours: Ce has 7 O (3 at 2.31, 1 at 2.39 and 3 at 2.65 Å). O1 has 6 Ce at 2.65 Å. O2 has 4 Ce (3 at 2.31 and 1 at 2.39 Å). The shortest Ce–Ce distance is 3.66 Å.", "Formation energy: −3.453 eV per atom, from fcc Ce (space group Fm-3m) and O₂ molecules.", "Magnetism: ferromagnetic, with a net moment of 2.00 μB per formula unit (μ₀M = 0.308 T). The pairs that O bridges at over 140° are Ce–O–Ce at 5.29 Å (180°). The moments within atomic spheres, whose radii are about 0.4 of each atom's shortest bond and so grow with it, are Ce 0.81, O1 −0.04 μB.", "This is the lowest state found from 13 collinear starts. On the structure relaxed from parallel spins, rougher runs with fewer k-points give the states these energies in meV per Ce, by the share of Ce–Ce pairs that are opposed: parallel, 0; none at 3.66 Å, all at 3.78 Å and none at 5.29 Å, +32; all at 3.66 Å, none at 3.78 Å and all at 5.29 Å, +54; 1/3 at 3.66 Å, 1/3 at 3.78 Å and all at 5.29 Å, +64. With each relaxed and with the full k-points, the best other state lies 29 meV per Ce higher. The list leaves out further states, from +64 up.", "Band gap (optB86b-vdW): none, so it is a metal. The density of states at the Fermi level, averaged over about 0.1 eV, is 1.94 per eV per atom. Its spin polarisation is 100%, in favour of the majority spin. It is a half-metal: the minority spin has a gap of 3.73 eV, with the Fermi level 3.46 eV above the gap's lower edge."]}, "run_times": {"this_calculation": ["VASP, optB86b-vdW single point, 18 runs: from 19 s (5 atoms, 240 k-points, light settings) to 6.4 min (10 atoms, 144 k-points, spin-polarised, light settings) on 16 vCPUs, summing to 35 min.", "The learned potential PET-OMat, finite-difference Hessian to precondition DFT's relaxation, 2 runs: 9 s (10 atoms) and 10 s (5 atoms) on 4 vCPUs (Intel Xeon).", "VASP, optB86b-vdW relaxation, 2 runs (spin-polarised, 4 steps): 3.4 min (5 atoms, 288 k-points) and 8.0 min (10 atoms, 144 k-points) on 16 vCPUs.", "VASP, optB86b-vdW single point with band energies (5 atoms, 756 k-points, bands at 243 k-points, spin-polarised): 3.1 min on 16 vCPUs (AMD EPYC).", "Together these used 13 vCPU-hours."]}}